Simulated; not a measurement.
{"formula": "CaZrSiO5", "space_group": "C2/c", "property": "infrared spectrum", "method": {"name": "r²SCAN, from the harmonic vibrations at Γ and the Born charges", "program": "dft", "known_error": "In our tests of r²SCAN on 200 measured infrared and Raman lines of 41 crystals, half of the frequencies were within 1.6% and nine in ten within 7%, soft ones worst, but no intensity was compared with a measurement."}, "notes": ["By symmetry, the optical modes are 9Ag + 12Bg, seen in Raman spectra alone; and 11Au + 13Bu, seen in infrared spectra alone.", "Only a few kinds of bond are examined in naming a mode's motion, so it may also stretch others.", "The lines are at their harmonic, transverse frequencies, and a negative one is imaginary. Stability away from Γ wasn't calculated. Intensities are areas, averaged over directions and for a mole of the formula as it's written. A relative one has the largest as 100, and is null where symmetry forbids the line. Brackets give the direction of the field that is absorbed. Only the main shares of the kinetic energy are given.", "The remaining notes are on the crystal's structure and ground state.", "The gap in r²SCAN is typically 20 to 30% too narrow, by our tests."], "caution": "Some of these results are doubtful; see the notes after them.", "structure": {"cell": {"a": 6.745, "b": 8.947, "c": 7.383, "beta": 113.17}, "sites": [["Ca", "4e", 0, 0.3353, 0.25], ["Zr", "4a", 0, 0, 0], ["Si", "4e", 0, 0.6792, 0.25], ["O", "4e", 0, 0.0881, 0.25], ["O", "8f", 0.1081, 0.2147, 0.6318], ["O", "8f", 0.1734, 0.4343, 0.9072]], "relaxed_in": "r²SCAN", "starting_structure": "a calculated one from the Alexandria database"}, "values": {"infrared_active_lines": 24, "strongest_line_cm-1": null, "as_calculated_for_the_unstable_structure": {"strongest_line_cm-1": 519, "its_intensity_km_per_mol": 1419, "total_intensity_km_per_mol": 8316, "highest_polar_longitudinal_frequency_cm-1": 1002, "lines": [{"frequency_cm-1": -61, "symmetry": "Bg", "relative_intensity": null, "raman_active": true, "kinetic_energy": "Ca 77%, O 21%"}, {"frequency_cm-1": -32, "symmetry": "Bu (⊥ b)", "relative_intensity": 11, "raman_active": false, "kinetic_energy": "Ca 77%"}, {"frequency_cm-1": 118, "symmetry": "Bu (⊥ b)", "relative_intensity": 3, "raman_active": false, "kinetic_energy": "Zr 46%, O 37%, Ca 15%"}, {"frequency_cm-1": 123, "symmetry": "Au (∥ b)", "relative_intensity": 0, "raman_active": false, "kinetic_energy": "Zr 48%, O 44%"}, {"frequency_cm-1": 137, "symmetry": "Bg", "relative_intensity": null, "raman_active": true, "kinetic_energy": "O 66%, Ca 20%"}, {"frequency_cm-1": 163, "symmetry": "Bg", "relative_intensity": null, "raman_active": true, "kinetic_energy": "O 90%", "motion": "turns SiO₄ groups"}, {"frequency_cm-1": 169, "symmetry": "Ag", "relative_intensity": null, "raman_active": true, "kinetic_energy": "O 63%, Ca 24%"}, {"frequency_cm-1": 173, "symmetry": "Bu (⊥ b)", "relative_intensity": 21, "raman_active": false, "kinetic_energy": "Zr 44%, O 43%"}, {"frequency_cm-1": 190, "symmetry": "Bu (⊥ b)", "relative_intensity": 25, "raman_active": false, "kinetic_energy": "O 63%, Ca 20%"}, {"frequency_cm-1": 206, "symmetry": "Bg", "relative_intensity": null, "raman_active": true, "kinetic_energy": "Ca 88%"}, {"frequency_cm-1": 231, "symmetry": "Au (∥ b)", "relative_intensity": 3, "raman_active": false, "kinetic_energy": "Zr 48%, O 35%, Ca 17%"}, {"frequency_cm-1": 234, "symmetry": "Bu (⊥ b)", "relative_intensity": 8, "raman_active": false, "kinetic_energy": "O 70%, Zr 16%", "motion": "turns SiO₄ groups"}, {"frequency_cm-1": 247, "symmetry": "Bu (⊥ b)", "relative_intensity": 5, "raman_active": false, "kinetic_energy": "Ca 42%, Zr 30%, O 27%"}, {"frequency_cm-1": 258, "symmetry": "Au (∥ b)", "relative_intensity": 10, "raman_active": false, "kinetic_energy": "Zr 54%, O 42%"}, {"frequency_cm-1": 277, "symmetry": "Bu (⊥ b)", "relative_intensity": 29, "raman_active": false, "kinetic_energy": "O 51%, Zr 37%"}, {"frequency_cm-1": 278, "symmetry": "Bg", "relative_intensity": null, "raman_active": true, "kinetic_energy": "O 75%, Si 24%"}, {"frequency_cm-1": 285, "symmetry": "Ag", "relative_intensity": null, "raman_active": true, "kinetic_energy": "Ca 68%, O 31%"}, {"frequency_cm-1": 297, "symmetry": "Au (∥ b)", "relative_intensity": 26, "raman_active": false, "kinetic_energy": "O 57%, Zr 26%"}, {"frequency_cm-1": 300, "symmetry": "Bg", "relative_intensity": null, "raman_active": true, "kinetic_energy": "O 77%, Si 20%"}, {"frequency_cm-1": 302, "symmetry": "Bu (⊥ b)", "relative_intensity": 26, "raman_active": false, "kinetic_energy": "O 88%", "motion": "turns SiO₄ groups"}, {"frequency_cm-1": 310, "symmetry": "Ag", "relative_intensity": null, "raman_active": true, "kinetic_energy": "O 83%, Si 16%"}, {"frequency_cm-1": 332, "symmetry": "Au (∥ b)", "relative_intensity": 2, "raman_active": false, "kinetic_energy": "Zr 40%, Ca 37%, O 21%"}, {"frequency_cm-1": 340, "symmetry": "Bg", "relative_intensity": null, "raman_active": true, "kinetic_energy": "O 88%", "motion": "turns SiO₄ groups"}, {"frequency_cm-1": 369, "symmetry": "Ag", "relative_intensity": null, "raman_active": true, "kinetic_energy": "O 100%", "motion": "bends SiO₄ groups"}, {"frequency_cm-1": 386, "symmetry": "Au (∥ b)", "relative_intensity": 46, "raman_active": false, "kinetic_energy": "O 90%", "motion": "bends SiO₄ groups"}, {"frequency_cm-1": 426, "symmetry": "Au (∥ b)", "relative_intensity": 7, "raman_active": false, "kinetic_energy": "O 87%", "motion": "bends SiO₄ groups"}, {"frequency_cm-1": 428, "symmetry": "Ag", "relative_intensity": null, "raman_active": true, "kinetic_energy": "O 96%", "motion": "bends SiO₄ groups"}, {"frequency_cm-1": 485, "symmetry": "Bu (⊥ b)", "relative_intensity": 23, "raman_active": false, "kinetic_energy": "O 62%, Si 33%", "motion": "bends SiO₄ groups"}, {"frequency_cm-1": 506, "symmetry": "Ag", "relative_intensity": null, "raman_active": true, "kinetic_energy": "O 90%"}, {"frequency_cm-1": 519, "symmetry": "Au (∥ b)", "relative_intensity": 10, "raman_active": false, "kinetic_energy": "O 70%, Zr 25%", "motion": "stretches Zr–O"}, {"frequency_cm-1": 519, "symmetry": "Bu (⊥ b)", "relative_intensity": 100, "raman_active": false, "kinetic_energy": "O 88%", "motion": "stretches Zr–O"}, {"frequency_cm-1": 533, "symmetry": "Bg", "relative_intensity": null, "raman_active": true, "kinetic_energy": "O 79%, Si 21%", "motion": "bends SiO₄ groups"}, {"frequency_cm-1": 537, "symmetry": "Au (∥ b)", "relative_intensity": 0, "raman_active": false, "kinetic_energy": "O 68%, Si 23%", "motion": "bends SiO₄ groups"}, {"frequency_cm-1": 548, "symmetry": "Bu (⊥ b)", "relative_intensity": 10, "raman_active": false, "kinetic_energy": "O 76%, Si 19%", "motion": "bends SiO₄ groups"}, {"frequency_cm-1": 558, "symmetry": "Bg", "relative_intensity": null, "raman_active": true, "kinetic_energy": "O 74%, Si 24%", "motion": "bends SiO₄ groups"}, {"frequency_cm-1": 569, "symmetry": "Ag", "relative_intensity": null, "raman_active": true, "kinetic_energy": "O 78%, Si 19%", "motion": "bends SiO₄ groups"}, {"frequency_cm-1": 744, "symmetry": "Bg", "relative_intensity": null, "raman_active": true, "kinetic_energy": "O 91%", "motion": "stretches Zr–O"}, {"frequency_cm-1": 842, "symmetry": "Bu (⊥ b)", "relative_intensity": 77, "raman_active": false, "kinetic_energy": "O 57%, Si 43%", "motion": "stretches Si–O antisymmetrically"}, {"frequency_cm-1": 856, "symmetry": "Au (∥ b)", "relative_intensity": 40, "raman_active": false, "kinetic_energy": "O 80%, Si 19%", "motion": "stretches Si–O"}, {"frequency_cm-1": 864, "symmetry": "Bg", "relative_intensity": null, "raman_active": true, "kinetic_energy": "O 60%, Si 40%", "motion": "stretches Si–O antisymmetrically"}, {"frequency_cm-1": 874, "symmetry": "Bu (⊥ b)", "relative_intensity": 58, "raman_active": false, "kinetic_energy": "O 61%, Si 39%", "motion": "stretches Si–O antisymmetrically"}, {"frequency_cm-1": 877, "symmetry": "Ag", "relative_intensity": null, "raman_active": true, "kinetic_energy": "O 80%, Si 19%", "motion": "stretches Si–O"}, {"frequency_cm-1": 894, "symmetry": "Au (∥ b)", "relative_intensity": 46, "raman_active": false, "kinetic_energy": "O 72%, Si 27%", "motion": "stretches Si–O"}, {"frequency_cm-1": 910, "symmetry": "Ag", "relative_intensity": null, "raman_active": true, "kinetic_energy": "O 78%, Si 22%", "motion": "stretches Si–O"}, {"frequency_cm-1": 972, "symmetry": "Bg", "relative_intensity": null, "raman_active": true, "kinetic_energy": "O 68%, Si 31%", "motion": "stretches Si–O antisymmetrically"}]}}, "ground_state": {"method": "r²SCAN", "program": "dft", "energy_above_hull_meV_per_atom": 21, "magnetic_order": "none"}, "notes_on_the_results": {"notes": ["No line or strength counts as a value, since the structure is unstable.", "The Born charges, as means over directions and each element's atoms, are 2.46 for Ca, 5.41 for Zr, 3.45 for Si and −2.26 for O. A line's dipole needn't follow from the mean Born charges, since their principal values run from 4.55 to 6.66 for Zr and from −4.86 to −1.21 for O.", "An imaginary frequency means that in r²SCAN the crystal would distort along that vibration. Moving the atoms along the vibration at 61i cm⁻¹ would lower the space group to P-1."]}, "run_times": {"this_property": ["r²SCAN DFPT Γ-point phonons, permittivity and Born charges with their ground state (16 atoms, 45 k-points, further k-points of its own for the field's response): 53 s on 16 vCPUs (Intel Xeon)."]}}